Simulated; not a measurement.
{"formula": "Mg2ZnN2", "space_group": "I4/mmm", "property": "point defect", "of": {"defect": "interstitial N"}, "method": {"name": "HSE06 supercell at one k-point, with the atoms held where r²SCAN left them after a search in PBEsol, and corrected for its size", "program": "VASP 6.6.1, with our DFT code for the band gap and the permittivities, and pydefect 0.10.1 for the correction"}, "notes": ["Charges from +1 to −3 were calculated, in a supercell of 65 atoms whose images lie 10.0 Å apart. There, at one mean-value k-point, away from Γ, VASP relaxed 18 defect structures with PBEsol, and then, with r²SCAN, the best at each charge that the defect held. A relaxation stops, often at its first step in the second functional, once it is predicted to gain under 4 meV more in the first or 8 meV in the second, and that gain is counted. One that runs out of steps may have up to 50 meV left. The size correction (after Kumagai and Oba) uses a static permittivity of 11.7 to 12.7 by axis.", "Each charge's spin was chosen at a k-point that splits degenerate levels, and in PBEsol unless another came close there, so a higher one may be the true one. Only its likeliest places were calculated, so a lower one may have been missed. Only the nearest neighbours are listed, so longer bonds may be left out."], "caution": "Some of these results are doubtful; see the notes after them.", "values": {"host_band_gap_eV": 1.33, "stable_charges": null, "transition_levels": [{"charges": "+1/0", "above_valence_band_eV": null, "below_conduction_band_eV": null}, {"charges": "0/-3", "above_valence_band_eV": null, "below_conduction_band_eV": null}]}, "structure": {"cell": {"a": 3.128, "c": 12.132}, "sites": [["Mg", "4e", 0, 0, 0.3277], ["Zn", "2a", 0, 0, 0], ["N", "4e", 0, 0, 0.1504]], "relaxed_in": "r²SCAN", "starting_structure": "a calculated one, made by putting other elements into a structure from the Materials Project or the Crystallography Open Database and relaxing it with the learned potential PET-OMat"}, "ground_state": {"method": "r²SCAN", "program": "our DFT code", "energy_above_hull_meV_per_atom": 62, "magnetic_order": "none"}, "notes_on_the_results": {"notes": ["VASP then ran HSE06 on four of the defect's structures and on the perfect cell, with the atoms held. Those are the states that were stable in r²SCAN or might become so, and the hybrid hasn't tested any other charge. The valence-band top is the perfect cell's highest level, moved by r²SCAN's step from its k-point to the true top, and the gap of 1.3 eV is HSE06's by our DFT code.", "The study in r²SCAN has these doubts. The closed shell at a charge of −1 came out unstable beside a stable open one, from whose structure it wasn't started. So a lower form or spin of it may have been missed, and its energy and levels aren't settled. That charge may be the lowest in mid-gap, so the energy there isn't settled. A charge of −2 may be stable too, since there is only a bound on its energy. The hybrid ran only on its structures, so a level beside a charge of −1 isn't settled here either.", "As the Fermi level rises through the gap, the defect's charge seems to go from +1 to 0, then −3. (+1/0) isn't settled, and came out 0.70 eV above the valence-band top and 0.63 eV below the conduction-band bottom. (0/−3) isn't settled: at a charge of −2, its hole might trap itself in so polar a crystal, and no distortion that would trap it was calculated. Whatever that state's energy, the charges −1 and −3 cross 0.98 eV above the valence-band top and 0.35 eV below the conduction-band bottom. The charge of 0 may not be stable at all, since the state at a charge of −2 may lie lower.", "Counting from the valence-band top, the study from r²SCAN's energies, in the same gap, has (+1/0) at 0.73 eV; (0/−3) unsettled at 1.14 eV. Not all of that study's levels are settled.", "At a charge of −3, it has 2 Mg at 2.01 Å and 4 Zn at 2.02 Å. At a charge of 0, with one unpaired electron and 81% of the atoms' spin on two N, it has 1 N at 1.29 Å. At a charge of +1, it has 1 N at 1.24 Å.", "At a charge of 0, HSE06 leaves a force of 1.3 eV/Å, net of any in the perfect cell, on an atom, so that state might gain up to some tenths of an eV by relaxing.", "Not every starting structure settled in the search for a distortion that traps an electron at a charge of +1, so a lower state at a charge of 0 may have been missed.", "These further numbers aren't settled. By HSE06's own states, at +1, 0, −1 and −3, (0/−3) lies 0.26 eV below the conduction-band bottom.", "The remaining notes are on the crystal's structure and ground state.", "The crystal lies 62 meV per atom above another structure of this formula, one from our own calculations in space group I4/mmm too but with its atoms arranged differently.", "At its size, the gap in r²SCAN is typically 20 to 40% too narrow, by our tests, and can be under half the real one."], "on_the_method": {"known_error": "This sort of defect wasn't checked systematically, but donors' levels deeper than 0.1 eV were 0.3 eV from measured ones on average, and anion vacancies' 0.5 eV."}}, "run_times": {"this_property": ["Our DFT code, r²SCAN single point (5 atoms, 144 k-points): 3 s on 4 vCPUs (Intel Xeon Platinum 8488C).", "Our DFT code, HSE06 single point with band energies (5 atoms, 243 k-points, bands at 2 k-points): 17 s on 16 vCPUs (Intel Xeon).", "Our DFT code, r²SCAN single point with band energies (5 atoms, 486 k-points, bands at 4 k-points): 3 s on 4 vCPUs (Intel Xeon 6975P-C).", "Our DFT code, r²SCAN DFPT Γ-point phonons, permittivity and Born charges with their ground state (5 atoms, 400 k-points, further k-points of its own for the field's response): 14 s on 16 vCPUs (AMD EPYC).", "pydefect, finite-size charge corrections, 27 runs: 1 to 4 s each on 4 vCPUs, summing to 66 s.", "Its runs, timed or not, include those on the perfect crystal, and the semilocal search for the defect's structures."]}}